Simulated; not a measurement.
{"formula": "La2AgScSe5", "space_group": "Cmc2_1", "property": "band gap", "method": {"name": "HSE06, without phonons or spin–orbit coupling, but for the values that name the coupling", "program": "dft", "known_error": "In our tests on 80 compounds of Cu or Ag, HSE06 missed the measured gap by 0.35 eV on average, and was usually too narrow."}, "notes": ["HSE06's band edges were sought on its k-mesh, at points where the ground state's bands lie at or near their edges, and where its own levels pointed to a narrower gap. So a place that symmetry doesn't fix is usually taken from those bands, and is only rough.", "Coordinates of k are in the reciprocal axes of the conventional cell."], "structure": {"cell": {"a": 4.132, "b": 17.366, "c": 12.358}, "sites": [["Ag", "4a", 0, 0.0572, 0], ["La", "4a", 0, 0.3728, 0.1464], ["La", "4a", 0, 0.3888, 0.7671], ["Sc", "4a", 0, 0.3049, 0.4427], ["Se", "4a", 0, 0.0038, 0.6854], ["Se", "4a", 0, 0.1461, 0.4524], ["Se", "4a", 0, 0.1967, 0.0985], ["Se", "4a", 0, 0.2134, 0.7948], ["Se", "4a", 0, 0.4491, 0.3822]], "relaxed_in": "r²SCAN+rVV10", "starting_structure": "a calculated one from the Alexandria database"}, "values": {"band_gap_eV": 0.75, "gap_type": "indirect", "valence_top_at": "Γ", "conduction_bottom_at": "zone-boundary point k = (0, 1, 0)", "least_direct_gap_eV": 0.91, "least_direct_gap_at": "near k = (0, 0.47, 0)", "band_gap_with_spin_orbit_eV": 0.74}, "ground_state": {"method": "r²SCAN+rVV10", "program": "dft", "energy_above_hull_meV_per_atom": 44, "band_gap_eV": 0.38, "magnetic_order": "none"}, "notes_on_the_results": {"notes": ["The gap with spin–orbit coupling is HSE06's, less the 0.01 eV that the coupling takes from the gap in r²SCAN on this structure."]}, "run_times": {"this_property": ["HSE06 single point with band energies (18 atoms, 60 k-points, bands at 3 k-points): 63 s on 32 vCPUs (AMD EPYC).", "HSE06 single point (18 atoms, 60 k-points): 55 s on 32 vCPUs (AMD EPYC).", "r²SCAN single point (18 atoms, 24 k-points): 25 s on 4 vCPUs (AMD EPYC).", "r²SCAN single point (18 atoms, 120 k-points): 17 s on 16 vCPUs (AMD EPYC).", "r²SCAN single point with band energies, 3 runs (18 atoms, 81 k-points): from 16 s (bands at 14 k-points) to 38 s (bands at 86 k-points) on 16 vCPUs (AMD EPYC), summing to 73 s.", "r²SCAN+SOC single point with band energies (18 atoms, 40 k-points, with a search for the band edges over many further k-points): 2.6 min on 16 vCPUs (AMD EPYC).", "Together these used 2.2 vCPU-hours.", "Of these, the runs added for a study of the band edges with spin–orbit coupling (methods run: r²SCAN, r²SCAN+SOC) used 67 vCPU-minutes.", "A calculation may also rest on runs that weren't added for it."]}}